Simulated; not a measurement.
{"formula": "UI2Cl", "space_group": "Cmcm", "property": "effective masses", "method": {"name": "r²SCAN+rVV10 without spin–orbit coupling or phonons, as the bare bands' conductivity masses, averaged over each edge's carriers at 300 K", "program": "The DFT code and BoltzTraP2 26.3.1", "known_error": "We have no test on magnets or on f bands, whose masses depend strongly on the functional."}, "notes": ["The layers lie in the ac plane.", "A carrier's mass is the harmonic mean over directions.", "The distance to the next band is the least at one k-point, among the states within 0.1 eV of the edge.", "A density-of-states mass is that of one band with both spins which would hold as many carriers.", "The moments are held in their order, which a real crystal may have lost at 300 K. Another order, even of nearly the same energy, can halve or double a heavy mass.", "Values are capped at 50 mₑ. A heavier mass is only rough, and the interpolation's noise can make it far too light.", "In reality an actinide's 5f bands are much changed by spin–orbit coupling and by correlation, which are left out, so the figures for any edge that is made of them are only a rough guide.", "Coordinates of k are in the reciprocal axes of the conventional cell.", "The remaining notes are on the crystal's structure and ground state.", "A partly filled 5f shell has several states in r²SCAN, and a calculation can end in one that is up to 0.1 eV per atom above the lowest, with another gap and another ranking of the magnetic orders.", "The ground state's moments on uranium are the spins alone, without the orbital moments that spin–orbit coupling brings. The real moments on uranium, and their order, may be quite different, or they may vanish.", "r²SCAN puts the filled 5f levels of uranium too high and the empty ones too low, so the real gap may be much wider than r²SCAN's, as it was by 1.5 to 2 eV in our tests of three dioxides.", "The ground state's two gaps alone don't show whether spin–orbit coupling has inverted the bands.", "r²SCAN+rVV10 can choose the wrong magnetic order, or give one to a crystal that really has none."], "caution": "Some of these results are doubtful; see the notes after them.", "values": {"electron_mass_mₑ": 0.74, "electron_masses_by_direction_mₑ": {"along a": 0.31, "along b": 2.5, "along c": 2.6}, "electron_mass_within_layers_mₑ": 0.55, "electron_density_of_states_mass_mₑ": 0.75, "effective_density_of_conduction_states_at_300_K_per_cm3": 1.6e+19, "conduction_bottom_at": "zone-boundary point k = (0, 1, 0)", "distance_to_the_next_conduction_band_of_its_spin_eV": 0.04, "distance_to_the_conduction_bottom_of_the_other_spin_eV": 0.72, "hole_mass_mₑ": 1.9, "hole_masses_by_direction_mₑ": {"along a": 0.67, "along c": 12, "along b": "over 50"}, "hole_mass_within_layers_mₑ": 1.3, "hole_density_of_states_mass_mₑ": 3.8, "effective_density_of_valence_states_at_300_K_per_cm3": 1.9e+20, "valence_top_at": "Γ", "distance_to_the_next_valence_band_of_its_spin_eV": 0.0, "distance_to_the_valence_top_of_the_other_spin_eV": 2.02}, "structure": {"cell": {"a": 4.184, "b": 13.682, "c": 9.779}, "sites": [["U", "4c", 0, 0.2384, 0.25], ["I", "8f", 0, 0.137, 0.562], ["Cl", "4c", 0, 0.6054, 0.25]], "relaxed_in": "r²SCAN+rVV10", "starting_structure": "a calculated one from the Alexandria database"}, "ground_state": {"method": "r²SCAN+rVV10", "program": "dft", "energy_above_hull_meV_per_atom": 16, "magnetic_order": "ferromagnetic", "kind_of_order_is_decided_in_this_method": false}, "notes_on_the_results": {"notes": ["The valence band comes within 0.02 eV of its top at the zone-boundary point k = (0, 1, 0) too.", "Holes, whose edge lies at Γ: 0.67 mₑ along a, 12.3 along c and 210 along b, with a harmonic mean of 1.91. Within the layers the mass runs from 0.67 mₑ along a to 12.3 along c, with a harmonic mean of 1.28. Their band comes within 0.02 eV of that edge at the zone-boundary point k = (0, 1, 0), where the gap counts as direct. Their density-of-states mass, that of one band with both spins which would hold as many carriers as all their valleys do, is 3.82 mₑ. At the edge's own wavevector, the next band of its spin lies 0.02 eV lower. Among the states within 0.1 eV of the edge, that vertical distance falls to zero. The other spin's edge lies about 2.02 eV lower.", "The gap of these bands, 0.61 eV, is well under HSE06's, 1.73, so their edges may be other states than the real ones, or have other shapes.", "The remaining notes are on the crystal's structure and ground state.", "The magnetic order is undecided, since the lowest states are too close to rank with confidence.", "The gap depends on the order: in r²SCAN+rVV10 and on the same k-points, another state, with opposed spins and no net moment, has a gap that is 0.11 eV wider."]}, "run_times": {"this_property": ["r²SCAN+rVV10 single point with band energies, 6 runs (8 atoms, 192 k-points, spin-polarised): from 30 s (bands at 52 k-points) to 1.8 min (bands at 320 k-points) on 16 vCPUs, summing to 5.4 min.", "BoltzTraP2, band interpolation and Boltzmann transport (8 atoms, 8 bands, 344 irreducible k-points): 5 s on 4 vCPUs (AMD EPYC).", "Together these used 86 vCPU-minutes."]}}